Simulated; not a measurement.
{"formula": "In2GeSe", "space_group": "I-42d", "property": "Raman spectrum", "method": {"name": "harmonic modes at Γ, from force constants by displacements in r²SCAN+rVV10, and Born charges and Raman tensors by perturbation theory in r²SCAN, with Placzek's formula for a powder's areas at 532 nm and 300 K, off resonance", "program": "The DFT code, with our own scripts for the modes, their symmetries and their areas", "known_error": "In our tests on 40 insulators, half of 110 measured Raman lines were met within 1.4%, and nine in ten within 7%."}, "notes": ["Strongest means of largest area. Widths aren't calculated, and a narrow line may stand taller.", "Only a few kinds of bond are examined in naming a mode's motion, so it may also stretch others.", "Polar modes are given at their transverse frequencies, with only the Raman area that is scattered within about 15 cm⁻¹ of those. Their longitudinal and oblique waves scatter at other frequencies, and are left out of the lines, the total and the shares.", "Stability away from Γ wasn't calculated."], "caution": "Some of these results are doubtful; see the notes after them.", "structure": {"cell": {"a": 6.122, "c": 12.458}, "sites": [["In", "8d", 0.2283, 0.25, 0.125], ["Ge", "4a", 0, 0, 0], ["Se", "4b", 0, 0, 0.5]], "relaxed_in": "r²SCAN+rVV10", "starting_structure": "a calculated one from the Alexandria database"}, "values": {"lines_allowed_by_symmetry": 13, "strongest_line_cm-1": null, "strongest_line_percent_of_area": null, "strongest_line_efficiency_1e-9_per_cm_per_sr": null, "total_efficiency_1e-9_per_cm_per_sr": null, "lines": [{"frequency_cm-1": 44, "symmetry": "E", "area_percent_of_strongest": null, "kinetic_energy_and_motion": "In 73%"}, {"frequency_cm-1": 57, "symmetry": "E", "area_percent_of_strongest": null, "kinetic_energy_and_motion": "In 73%, Ge 22%"}, {"frequency_cm-1": 71, "symmetry": "B2", "area_percent_of_strongest": null, "kinetic_energy_and_motion": "In 71%, Ge 18%"}, {"frequency_cm-1": 72, "symmetry": "B1", "area_percent_of_strongest": null, "kinetic_energy_and_motion": "In 75%, Ge 15%"}, {"frequency_cm-1": 136, "symmetry": "A1", "area_percent_of_strongest": null, "kinetic_energy_and_motion": "In 100%"}, {"frequency_cm-1": 148, "symmetry": "B1", "area_percent_of_strongest": null, "kinetic_energy_and_motion": "Se 90%; stretches In–Se"}, {"frequency_cm-1": 148, "symmetry": "B2", "area_percent_of_strongest": null, "kinetic_energy_and_motion": "Se 68%, In 31%; stretches In–Se"}, {"frequency_cm-1": 149, "symmetry": "E", "area_percent_of_strongest": null, "kinetic_energy_and_motion": "Se 81%; stretches In–Se"}, {"frequency_cm-1": 161, "symmetry": "E", "area_percent_of_strongest": null, "kinetic_energy_and_motion": "Se 76%, In 24%; stretches In–Se"}, {"frequency_cm-1": 207, "symmetry": "E", "area_percent_of_strongest": null, "kinetic_energy_and_motion": "Ge 72%, In 26%; stretches In–Ge"}, {"frequency_cm-1": 221, "symmetry": "B1", "area_percent_of_strongest": null, "kinetic_energy_and_motion": "Ge 82%, In 18%; stretches In–Ge"}, {"frequency_cm-1": 240, "symmetry": "E", "area_percent_of_strongest": null, "kinetic_energy_and_motion": "Ge 63%, In 36%; stretches In–Ge"}, {"frequency_cm-1": 248, "symmetry": "B2", "area_percent_of_strongest": null, "kinetic_energy_and_motion": "Ge 63%, In 37%; stretches In–Ge"}], "optical_modes_by_where_symmetry_allows_them": {"Raman": "A1 + 3B1", "Raman and infrared": "3B2 + 6E", "neither Raman nor infrared": "2A2"}, "mean_electronic_permittivity": null}, "ground_state": {"method": "r²SCAN+rVV10", "program": "dft", "energy_above_hull_meV_per_atom": 15, "magnetic_order": "none"}, "notes_on_the_results": {"notes": ["In r²SCAN+rVV10 the crystal has almost no gap, so any laser would be in resonance.", "In r²SCAN+rVV10 the least direct gap is only 0.22 eV, under our limit of 0.3 eV, below which the response to a field may not be converged.", "In r²SCAN+rVV10 the least direct gap is only 0.22 eV, under our limit of 0.7 eV, below which a response of third order depends strongly on the gap, and may not be converged. So the lines' areas, the permittivity and any longitudinal frequency are unsettled, and nothing that rests on them counts as a value.", "Its lines under 50 cm⁻¹ aren't counted among the strongest, in the shares or in the efficiencies. They lie close to the laser's own line, and their areas go nearly as the inverse square of an unsure frequency. As calculated, and in percent of the strongest line above 50 cm⁻¹, the area is 12 at 44 cm⁻¹.", "By the unsettled areas, the line of largest area above 50 cm⁻¹, at 136 cm⁻¹ and of symmetry A1, has an efficiency of 66096 × 10⁻⁹ per cm and steradian, and 33% of the area of all the transverse lines above 50 cm⁻¹. Together, they have 201801 × 10⁻⁹ per cm and steradian.", "The line at 240 cm⁻¹ is 66% as strong as the strongest, so the calculation's error could make them change places.", "In the vibration at 136 cm⁻¹, with the largest move of an atom taken as 0.1 Å, the first-order changes of length include +0.05 Å for In–Ge (2.59 Å long) and −0.06 Å for In–Se (2.74 Å long).", "With a least direct gap of only 0.22 eV in r²SCAN+rVV10, the Raman strengths are rough, and in our test a gap of 1.2 eV gave ZnO the wrong strongest line. They grow fast as a gap narrows, so any error in the gap shows in them, and a laser of 2.33 eV that is near the real gap, or above it, gives other strengths, by resonance.", "The remaining notes are on the crystal's structure and ground state.", "In r²SCAN+rVV10, a gap as narrow as this crystal's is often half the real one, or less."]}, "run_times": {"this_property": ["r²SCAN+rVV10 finite-difference Γ-point phonons with their ground state (8 atoms, 200 k-points): 6.4 min on 4 vCPUs (Intel Xeon Platinum 8488C).", "r²SCAN+rVV10 finite-difference Γ-point phonons with their ground state (8 atoms, 800 k-points): 4.9 min on 16 vCPUs (AMD EPYC).", "r²SCAN DFPT permittivity and Born charges with their ground state (8 atoms, 200 k-points, 10×10×10 k-mesh for the density and further k-points of its own for the field's response): 5.5 min on 4 vCPUs (Intel Xeon Platinum 8488C).", "r²SCAN DFPT Raman tensors and χ⁽²⁾ with their ground state (8 atoms, 4×4×4 k-mesh, 7×7×7 k-mesh for the density and further k-points of its own for the field's response): 11 min on 16 vCPUs (AMD EPYC).", "Together these used 5.2 vCPU-hours."]}}